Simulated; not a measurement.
{"formula": "LiZr2(PO4)3", "space_group": "R-3c", "property": "dielectric response", "method": {"name": "r²SCAN perturbation theory, at 0 K", "program": "dft"}, "notes": ["The indices and the reflectance, at normal incidence, hold well below the gap and above the vibrations, and the polarisability is by Clausius and Mossotti's relation. A single permittivity is a mean over directions, and the single index and the reflectance follow from the mean electronic permittivity. The principal indices are listed lowest first, and the birefringence is their spread.", "Tensors have x along a and y in the plane of a and b, and a Born tensor is that of the atom at its site's listed position, with a row for each direction of the field. An element's sites are numbered in the structure's order.", "The listed frequencies are harmonic, at Γ and transverse, with each degenerate set given once, and a negative one is imaginary. Stability away from Γ wasn't calculated.", "The remaining notes are on the crystal's structure and ground state.", "A real form can lie above another if it is made at high pressure or temperature. DFT can also misrank two forms, as r²SCAN puts rutile above anatase, and hcp Co above bcc.", "The gap in r²SCAN is typically 20 to 30% too narrow, by our tests."], "caution": "Some of these results are doubtful; see the notes after them.", "structure": {"cell": {"a": 8.852, "c": 21.896}, "sites": [["Li", "6b", 0, 0, 0], ["Zr", "12c", 0, 0, 0.1424], ["P", "18e", 0.2941, 0, 0.25], ["O", "36f", 0.0018, 0.1949, 0.307], ["O", "36f", 0.0205, 0.1906, 0.92]], "relaxed_in": "r²SCAN", "starting_structure": "a calculated one from the Materials Project"}, "values": {"static_permittivity": null, "electronic_permittivity": 2.89, "ionic_permittivity": null, "refractive_index": 1.7, "principal_refractive_indices": [1.693, 1.703, 1.703], "birefringence": 0.01, "reflectance_below_the_gap": 0.067, "electronic_polarisability_Å3_per_formula_unit": 22.8, "static_permittivity_tensor": null, "electronic_permittivity_tensor": [[2.9, 0, 0], [0, 2.9, 0], [0, 0, 2.87]], "born_charges_e": [{"site": "Li", "mean": 1.24, "tensor": [[1.11, 0.06, 0], [-0.06, 1.11, 0], [0, 0, 1.5]]}, {"site": "Zr", "mean": 5.47, "tensor": [[5.48, 0.14, 0], [-0.14, 5.48, 0], [0, 0, 5.46]]}, {"site": "P", "mean": 4.22, "tensor": [[4.69, 0, 0], [0, 4.13, 0.04], [0, -1.09, 3.83]]}, {"site": "O1", "mean": -2.04, "tensor": [[-1.46, 0.73, -0.71], [0.66, -2.34, 1.17], [-0.79, 1.11, -2.32]]}, {"site": "O2", "mean": -2.1, "tensor": [[-1.46, 0.77, 0.27], [0.89, -3.17, -0.64], [0.48, -0.87, -1.66]]}], "infrared_active_frequencies_cm-1": [-110, -93, 92, 101, 130, 155, 190, 213, 234, 236, 252, 299, 304, 331, 378, 424, 547, 555, 571, 633, 656, 998, 1008, 1016, 1022, 1057, 1189], "permittivity_that_each_adds": null, "other_optical_frequencies_cm-1": [86, 97, 103, 129, 136, 140, 151, 165, 176, 203, 208, 218, 227, 256, 262, 286, 298, 327, 342, 358, 416, 420, 424, 431, 434, 459, 552, 559, 571, 577, 586, 640, 671, 1003, 1010, 1025, 1036, 1044, 1049, 1054, 1073, 1202, 1208], "highest_polar_longitudinal_frequency_cm-1": 1244}, "ground_state": {"method": "r²SCAN", "program": "dft", "energy_above_hull_meV_per_atom": 18, "magnetic_order": "none"}, "notes_on_the_results": {"notes": ["The static permittivity is too unsure to count as a result. A vibration at Γ is imaginary, at 110i cm⁻¹, so in r²SCAN the crystal would distort, unless zero-point motion or heat holds it. The ions' response holds only at a minimum. Moving the atoms along the vibration at 110i cm⁻¹ would lower the space group to Cc or C2, or further, depending on how its components are combined. From the electrons and the real vibrations alone, the static permittivity would be 8.68 in the plane of a and b and 19.9 along c, with a mean of 12.4. That leaves out a polar vibration that came out imaginary or at zero, so a real crystal's value may be far higher for a field along that vibration's dipole.", "The lowest optical vibration's kinetic energy is 83% Li and 11% O, and the highest one's 67% O and 33% P.", "The structure's symmetry forbids piezoelectricity.", "The remaining notes are on the crystal's structure and ground state.", "The crystal lies 18 meV per atom above another structure of this formula, a measured one (COD 1520927) in space group P2_1/c."], "on_the_method": {"known_error": "In our tests against measurements, in r²SCAN, electronic permittivities under 5, in transition metals' compounds, were typically 10% off (4 crystals)."}}, "run_times": {"this_property": ["r²SCAN DFPT Γ-point phonons, permittivity and Born charges with their ground state (36 atoms, 3×3×3 k-mesh, further k-points of its own for the field's response): 40 s on 16 vCPUs (AMD EPYC)."]}}